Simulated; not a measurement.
{"formula": "SbF3", "space_group": "Ama2", "property": "relaxed structure and ground state", "method": {"name": "r²SCAN", "program": "dft", "spin_orbit_shift_from": {"band gap": "r²SCAN+SOC", "formation energy": "r²SCAN+SOC"}, "in_general": "The crystal is relaxed with density functional theory in a plane-wave PAW code, using r²SCAN, a meta-GGA functional, with spin. DFT starts from a learned potential's guess (PET-MAD or PET-OMat) where that lies near the starting structure, and from the starting structure too where the guess goes far. A few collinear magnetic orders are tried wherever a moment survives, and the relaxation keeps the starting symmetry unless such an order lowers it. All this is at 0 K, for perfectly ordered crystals, without zero-point energy, spin–orbit coupling, a Hubbard U or long-range dispersion forces."}, "values": {"volume_Å3_per_atom": 16.41, "density_g_per_cm3": 4.52, "formation_energy_eV_per_atom": -2.482, "cohesive_energy_eV_per_atom": 3.78, "band_gap_eV": 5.05, "least_direct_gap_eV": 5.53, "formation_energy_with_spin_orbit_eV_per_atom": -2.47, "band_gap_with_spin_orbit_eV": 5.0, "magnetic_order": "none"}, "structure": {"cell": {"a": 7.213, "b": 7.434, "c": 4.897}, "sites": [["Sb", "4b", 0.25, 0.2089, 0], ["F", "4b", 0.25, 0.4553, 0.1416], ["F", "8c", 0.0694, 0.2922, 0.7284]], "relaxed_in": "r²SCAN", "starting_structure": "a measured one from the Crystallography Open Database", "before_relaxation": {"space_group": "Ama2", "cell": {"a": 7.26, "b": 7.46, "c": 4.95}, "sites": [["Sb", "4b", 0.25, 0.2138, 0], ["F", "4b", 0.25, 0.4474, 0.153], ["F", "8c", 0.0685, 0.294, 0.7398]]}}, "measured": ["Measured at an unlisted temperature: a = 7.260 Å, b = 7.460 Å and c = 4.950 Å (Journal of the Chemical Society A: Inorganic, Physical, Theoretical, page 2751, 1970; COD 1527327). The relaxed volume is 2.0% smaller. In the measured cell, the relaxed fractional coordinates put every atom within 0.07 Å of its measured place."], "notes_on_the_results": {"notes": ["Relaxed SbF₃: space group Ama2, 8 atoms in the primitive cell, 16.41 Å³ per atom, 4.52 g/cm³", "Neighbours: Sb has 6 F (3 at 1.96, 2 at 2.56 and 1 at 2.58 Å) [SbF₃ trigonal pyramid]. F1 has 2 Sb at 1.96 and 2.58 Å (158° apart). F2 has 2 Sb at 1.96 and 2.56 Å (153° apart).", "The strongest bonds, judged by their lengths, form separate SbF₃ groups, and the shortest contact between those is Sb–F at 2.56 Å.", "Formation energy: −2.482 eV per atom, from rhombohedral Sb (space group R-3m) and F₂ molecules.", "Magnetism: no moments survive from a start with parallel spins.", "Band gap (r²SCAN): 5.05 eV, indirect, from the zone-boundary point k = (0, 1, 0) to Γ. The least direct gap is 5.53 eV, at Γ. Here k is in the reciprocal axes of the conventional cell.", "Band gap in r²SCAN, with spin–orbit coupling: 5.00 eV, against 5.05 eV without it. With it the least direct gap is 5.30 eV.", "In r²SCAN the coupling raises the formation energy by 0.012 eV per atom, to −2.470."]}, "run_times": {"this_calculation": ["r²SCAN single point, 2 runs (8 atoms): 5 s (48 k-points) and 12 s (96 k-points, spin-polarised) on 4 vCPUs (AMD EPYC).", "r²SCAN relaxation (8 atoms, 96 k-points, 9 steps): 18 s on 4 vCPUs (AMD EPYC).", "r²SCAN relaxation (8 atoms, 288 k-points, 2 steps): 8 s on 16 vCPUs (Intel Xeon).", "r²SCAN single point with band energies, 2 runs (8 atoms, 96 k-points): 7 s (bands at 18 k-points) and 13 s (bands at 78 k-points) on 4 vCPUs (AMD EPYC).", "r²SCAN+SOC single point with band energies (8 atoms, 48 k-points, bands at 11 k-points): 13 s on 4 vCPUs (AMD EPYC).", "Together these used 6.7 vCPU-minutes."]}}